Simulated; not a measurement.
{"formula": "Ba3Sr8Ca3", "space_group": "C2/m", "property": "electric field gradients and quadrupole couplings", "method": {"name": "r²SCAN", "program": "dft", "known_error": "In our tests on 74 crystals, none a known magnet or with a U, 83 quadrupole couplings lay typically 10% from the measured ones, but small ones can be far off, and in four salts with nearly degenerate d orbitals Fe's Mössbauer splittings were mostly 1.6 to 3 times too large."}, "notes": ["The gradients are for atoms at rest. Vzz is the tensor's principal value of largest size. A coupling is the size of eQVzz/h, for the isotope's tabulated quadrupole moment Q (Stone, IAEA, INDC(NDS)-0833, 2021). A site's number counts its element's sites in the structure's order.", "The gradients are those of the magnetic state, whose order, uneven filling of the orbitals or slight distortion can give a site a gradient or an asymmetry that the structure's symmetry forbids. Where it makes a site's atoms differ, the largest is given. An NQR line leaves out the hyperfine field of that order, which would split it."], "caution": "Some of these results are doubtful; see the notes after them.", "structure": {"cell": {"a": 27.374, "b": 4.216, "c": 18.165, "beta": 131.03}, "sites": [["Ba", "2a", 0, 0, 0], ["Ba", "4i", 0.3532, 0, 0.2438], ["Sr", "4i", 0.1698, 0, 0.9859], ["Sr", "4i", 0.1722, 0, 0.364], ["Sr", "4i", 0.3543, 0, 0.4613], ["Sr", "4i", 0.4992, 0, 0.7628], ["Ca", "2c", 0, 0, 0.5], ["Ca", "4i", 0.2989, 0, 0.7944]], "relaxed_in": "r²SCAN", "starting_structure": "a calculated one from the Alexandria database"}, "values": {"sites": {"Ba1": {"Vzz_1e21_V_per_m2": 8.67, "asymmetry": 0.06, "Vzz_axis": "along b", "isotope": "137Ba", "quadrupole_coupling_size_MHz": 49.5, "highest_NQR_line_MHz": 24.8}, "Ba2": {"Vzz_1e21_V_per_m2": 2.33, "asymmetry": 0.31, "Vzz_axis": "along b", "isotope": "137Ba", "quadrupole_coupling_size_MHz": 13.3, "highest_NQR_line_MHz": 6.76}, "Sr1": {"Vzz_1e21_V_per_m2": -1.56, "asymmetry": 0.98, "isotope": "87Sr", "quadrupole_coupling_size_MHz": 11.5, "highest_NQR_line_MHz": 1.76}, "Sr2": {"Vzz_1e21_V_per_m2": -0.81, "asymmetry": 0.56, "isotope": "87Sr", "quadrupole_coupling_size_MHz": 5.96, "highest_NQR_line_MHz": 0.968}, "Sr3": {"Vzz_1e21_V_per_m2": -0.55, "asymmetry": 0.64, "isotope": "87Sr", "quadrupole_coupling_size_MHz": 4.09, "highest_NQR_line_MHz": 0.659}, "Sr4": {"Vzz_1e21_V_per_m2": 1.31, "asymmetry": 0.89, "isotope": "87Sr", "quadrupole_coupling_size_MHz": 9.68, "highest_NQR_line_MHz": 1.51}, "Ca1": {"Vzz_1e21_V_per_m2": 0.97, "asymmetry": 0.47, "isotope": "43Ca", "quadrupole_coupling_size_MHz": 0.954, "highest_NQR_line_MHz": 0.2}, "Ca2": {"Vzz_1e21_V_per_m2": -1.54, "asymmetry": 0.68, "isotope": "43Ca", "quadrupole_coupling_size_MHz": 1.52, "highest_NQR_line_MHz": 0.309}}}, "ground_state": {"method": "r²SCAN", "program": "dft", "energy_above_hull_meV_per_atom": 60, "magnetic_order": "ferromagnetic", "kind_of_order_is_decided_in_this_method": false}, "notes_on_the_results": {"notes": ["At Sr1, Sr2, Sr3, Sr4, Ca1 and Ca2, a coarser mesh of k-points may change the gradient by up to a quarter, or by 0.04 × 10²¹ V/m² where it is small.", "Where the asymmetry is near 1, Vzz's sign and axis say little.", "The remaining notes are on the crystal's structure and ground state.", "The magnetic order is undecided, since the lowest states are too close to rank with confidence. DFT often gives a metal weak moments that the real one lacks, so this one's may not be real."]}, "run_times": {"this_property": ["r²SCAN single point with electric field gradients, with its SCF unconverged, 2 runs (14 atoms, 300 k-points, spin-polarised): 8.3 to 18 min each on 16 vCPUs (AMD EPYC).", "r²SCAN single point with electric field gradients (14 atoms, 300 k-points, spin-polarised): 11 min on 32 vCPUs (AMD EPYC).", "r²SCAN single point with electric field gradients (14 atoms, 135 k-points, spin-polarised): 20 min on 16 vCPUs (AMD EPYC).", "Together these used 18 vCPU-hours."]}}